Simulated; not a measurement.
{"material": "amorphous Hf₇₁Al₁₉Zr₁₀ oxynitride with 22% N", "family": "amorphous high-κ oxides", "design": {"base": "Hf", "second": "Al", "second_percent": 19, "third": "Zr", "third_percent": 10, "fourth": null, "fourth_percent": 0, "nitrogen": 22}, "nominal_atomic_percent": {"Al": 7.0, "Hf": 26.14, "N": 13.9, "O": 49.28, "Zr": 3.68}, "method": "One cell of this glass, which learned potentials quenched from the melt and DFT then relaxed. One cell's values scatter about the glass's. Springs kept the hot anions from pairing. So fast a quench leaves more disorder than a real glass has, and the composition may really crystallise or unmix. VASP then calculated the cells in r²SCAN+rVV10 at one k-point, without spin. A cell counts as relaxed if no force is over 0.15 eV/Å. A learned potential proposes how the ions follow a strain or a field, and directions in which it slides are pinned. That can leave one cell's modulus a fifth too high. The moduli are Voigt's averages, an upper bound. Neighbours are counted within 1.32 times the cation's usual distance to its three nearest anions, and their means are over the cations. The mean bond length averages each kind of bond's median. The formation energy is from the elements' crystals and molecules, whose runs had their own cutoff and k-meshes, with no correction. The electrons' responses are plain r²SCAN's. The spectrum is of independent electrons on a finer mesh, with the empty bands raised by HSE06's shift. Tauc's line is fitted where α is 30,000 to 200,000 per cm, and no gap is given where it ends well below the cells' lowest transitions. The index is at 633 nm, from ε∞ in a finite field, with that spectrum's dispersion.", "check_against_measurements": {"summary": "Against measurements on dense films and bulk glasses of oxides and oxynitrides, this method's mean error, and its root-mean-square error in a change, were: density 1% low and 5% (45 cases); Young's modulus 18% low and 21% (29 cases); index 1% high and 3% (34 cases); dielectric constant κ 3% low and 37% (76 cases); Tauc gap 13% low and 23% (31 cases, and 1 with no value). Over amorphous materials of all sorts, they were 1% high and 2% for 50 bond lengths, and 1% high and 13% for 53 coordination numbers. No formation energy or thermal conductivity was compared.", "properties": {"density": {"bar": "met", "least_change_taken_as_resolved": "12%"}, "Young's modulus": {"bar": "missed, with an error in a change of 21% (23% among films), against a bar of 11% and 64% for predicting no change", "least_change_taken_as_resolved": "26%"}, "refractive index": {"bar": "missed, with an error in a change of 4.1% among films, against a bar of 3.5% and 19% for predicting no change", "least_change_taken_as_resolved": "7%"}, "dielectric constant κ": {"bar": "missed, with an error in a change of 37% (45% among films), against a bar of 15% and 90% for predicting no change", "least_change_taken_as_resolved": "57%"}, "Tauc gap": {"bar": "missed, with an error in a change of 23%, against a bar of 9% and 39% for predicting no change", "least_change_taken_as_resolved": "26%"}, "mean bond length": {"bar": "missed, with an error in a change of 2.7% among films, against a bar of 2% and 22% for predicting no change", "least_change_taken_as_resolved": "4%"}, "mean coordination number": {"bar": "missed, with an error in a change of 13% (15% among films), against a bar of 10% and 69% for predicting no change", "least_change_taken_as_resolved": "17%"}}}, "atoms_in_the_cell": {"Al": 7, "Hf": 25, "N": 13, "O": 47, "Zr": 3}, "density_g_per_cm3": 8.357, "youngs_modulus_gpa": 164.52, "mean_coordination": 5.714, "mean_bond_length_angstrom": 2.072, "formation_energy_ev_per_atom": -3.179, "static_dielectric_constant": 18.841, "refractive_index": 2.194, "tauc_gap_ev": 4.022, "bulk_modulus_gpa": 135.048, "shear_modulus_gpa": 63.425, "electronic_dielectric_constant": 4.62, "hse06_gap_between_levels_at_gamma_ev": 4.209, "failures": [], "structure_from_the_learned_potential": {"cubic_cell_side_angstrom": 10.55, "positions_angstrom": {"Al": [[0.882, 8.637, 4.643], [5.915, 9.811, 9.194], [2.558, 3.882, 5.109], [2.626, 5.798, 2.512], [3.641, 8.621, 3.305], [3.584, 0.992, 8.249], [6.456, 8.935, 1.657]], "Hf": [[4.411, 5.413, 7.367], [1.377, 6.367, 7.705], [0.683, 9.496, 7.501], [0.454, 10.387, 2.244], [3.841, 0.525, 1.146], [5.792, 2.601, 9.951], [7.552, 8.645, 6.894], [0.386, 3.156, 2.795], [7.354, 4.784, 1.987], [6.093, 6.6, 4.351], [2.769, 3.924, 10.185], [9.704, 7.395, 2.37], [9.169, 0.183, 4.971], [1.232, 7.335, 0.047], [8.118, 1.671, 1.604], [4.407, 3.299, 2.822], [7.593, 5.48, 7.51], [3.838, 8.596, 6.62], [5.788, 2.601, 6.079], [8.398, 1.372, 8.467], [10.325, 3.274, 6.519], [5.852, 0.032, 3.846], [4.61, 6.545, 10.205], [0.755, 1.414, 9.986], [9.259, 5.757, 4.987]], "N": [[4.835, 0.684, 9.698], [8.234, 6.1, 3.268], [6.872, 0.134, 2.066], [9.144, 3.715, 1.653], [0.673, 7.957, 8.734], [7.733, 2.01, 10.201], [7.605, 6.823, 5.857], [4.137, 9.623, 4.888], [4.501, 4.28, 9.156], [1.993, 9.399, 3.346], [1.321, 5.337, 9.565], [2.379, 4.123, 3.261], [4.177, 1.26, 3.142]], "O": [[5.986, 8.454, 10.391], [0.198, 8.72, 1.106], [5.811, 4.825, 3.357], [0.991, 3.128, 0.628], [5.997, 6.385, 8.569], [5.521, 9.076, 7.624], [3.725, 6.883, 3.337], [7.319, 9.96, 5.298], [3.14, 7.738, 0.231], [9.566, 6.369, 0.448], [9.815, 9.258, 3.545], [9.194, 1.595, 6.427], [3.444, 6.98, 8.231], [6.217, 8.28, 3.367], [2.604, 5.013, 6.489], [8.19, 4.95, 9.398], [4.567, 9.362, 1.945], [9.44, 9.215, 6.489], [7.575, 10.089, 8.581], [4.283, 1.452, 6.716], [9.919, 0.907, 0.832], [1.042, 6.352, 1.948], [5.998, 4.606, 6.487], [1.951, 0.25, 0.597], [2.69, 10.094, 7.722], [6.354, 5.975, 0.702], [8.06, 8.189, 1.305], [4.773, 6.929, 5.886], [10.332, 0.339, 8.634], [2.42, 2.136, 9.006], [10.307, 4.029, 4.498], [6.633, 2.321, 7.929], [8.436, 4.12, 6.239], [0.761, 10.37, 5.437], [3.591, 5.248, 1.041], [8.364, 7.382, 8.296], [4.237, 3.369, 4.945], [1.763, 8.039, 6.185], [1.559, 2.532, 5.729], [6.288, 3.045, 1.542], [0.071, 7.066, 4.332], [3.915, 2.589, 0.83], [1.471, 1.471, 3.031], [10.108, 2.928, 8.683], [6.634, 1.783, 4.533], [10.396, 5.396, 6.884], [9.528, 1.389, 3.334]], "Zr": [[2.652, 0.671, 4.588], [9.954, 4.41, 10.312], [7.79, 7.057, 10.156]]}}, "structure_relaxed_by_dft": {"cubic_cell_side_angstrom": 10.52, "positions_angstrom": {"Al": [[0.875, 8.611, 4.627], [5.901, 9.784, 9.164], [2.546, 3.857, 5.089], [2.625, 5.775, 2.501], [3.631, 8.583, 3.296], [3.575, 0.996, 8.215], [6.427, 8.905, 1.648]], "Hf": [[4.387, 5.395, 7.317], [1.347, 6.349, 7.671], [0.659, 9.481, 7.473], [0.455, 10.352, 2.232], [3.827, 0.525, 1.146], [5.785, 2.603, 9.915], [7.508, 8.605, 6.876], [0.393, 3.132, 2.787], [7.329, 4.78, 1.966], [6.071, 6.573, 4.33], [2.758, 3.918, 10.16], [9.67, 7.389, 2.366], [9.123, 0.177, 4.952], [1.23, 7.329, 0.049], [8.088, 1.675, 1.622], [4.41, 3.292, 2.816], [7.592, 5.445, 7.49], [3.804, 8.565, 6.614], [5.809, 2.606, 6.047], [8.384, 1.357, 8.439], [10.302, 3.261, 6.504], [5.837, 0.016, 3.841], [4.601, 6.522, 10.151], [0.759, 1.42, 9.963], [9.215, 5.722, 4.961]], "N": [[4.82, 0.684, 9.664], [8.177, 6.107, 3.255], [6.85, 0.129, 2.064], [9.13, 3.716, 1.668], [0.662, 7.939, 8.707], [7.708, 1.982, 10.18], [7.573, 6.788, 5.84], [4.112, 9.58, 4.872], [4.492, 4.286, 9.124], [1.982, 9.36, 3.324], [1.31, 5.334, 9.542], [2.387, 4.096, 3.244], [4.17, 1.257, 3.149]], "O": [[5.974, 8.43, 10.357], [0.171, 8.705, 1.088], [5.815, 4.786, 3.359], [1.003, 3.135, 0.634], [5.98, 6.364, 8.51], [5.493, 9.045, 7.603], [3.743, 6.847, 3.327], [7.275, 9.929, 5.302], [3.142, 7.726, 0.211], [9.539, 6.359, 0.453], [9.769, 9.236, 3.53], [9.191, 1.583, 6.413], [3.418, 6.956, 8.192], [6.198, 8.266, 3.365], [2.556, 4.983, 6.465], [8.135, 4.928, 9.413], [4.556, 9.335, 1.94], [9.397, 9.188, 6.467], [7.558, 10.052, 8.555], [4.31, 1.45, 6.693], [9.896, 0.941, 0.841], [1.044, 6.341, 1.949], [5.987, 4.599, 6.461], [1.948, 0.236, 0.584], [2.671, 10.078, 7.684], [6.319, 5.975, 0.699], [8.031, 8.169, 1.313], [4.751, 6.914, 5.867], [10.297, 0.323, 8.638], [2.419, 2.141, 8.97], [10.336, 4.024, 4.507], [6.636, 2.35, 7.912], [8.398, 4.067, 6.179], [0.745, 10.336, 5.408], [3.587, 5.235, 1.039], [8.347, 7.347, 8.265], [4.233, 3.365, 4.945], [1.739, 8.003, 6.17], [1.573, 2.484, 5.709], [6.277, 3.028, 1.543], [0.048, 7.045, 4.328], [3.915, 2.579, 0.828], [1.492, 1.458, 2.999], [10.084, 2.913, 8.667], [6.658, 1.782, 4.496], [10.28, 5.383, 6.919], [9.523, 1.4, 3.336]], "Zr": [[2.647, 0.678, 4.586], [9.925, 4.407, 10.286], [7.771, 7.049, 10.122]]}}, "run_times": ["melt and quench on the learned potential PET-MAD-S 1.6 (with VASP's single points, to correct its pressure), 6 runs (95 to 103 atoms): 6,579 to 9,034 s each on 4 vCPUs (AMD EPYC).", "r²SCAN+rVV10 relaxation in VASP, 6 runs (95 to 103 atoms): 317 to 3,274 s each on 16 vCPUs (AMD EPYC).", "r²SCAN response to a field in VASP, 4 runs (95 to 103 atoms): 909 to 2,006 s each on 16 vCPUs (AMD EPYC, Intel Xeon).", "r²SCAN+rVV10 force constants in VASP, 4 runs (95 to 103 atoms): 506 to 704 s each on 16 vCPUs (AMD EPYC, Intel Xeon).", "r²SCAN+rVV10 elastic constants in VASP, 6 runs (95 to 103 atoms): 811 to 3,468 s each on 16 vCPUs (AMD EPYC, Intel Xeon).", "HSE06 levels in VASP, 4 runs (95 to 103 atoms): 202 to 324 s each on 16 vCPUs (AMD EPYC, Intel Xeon).", "r²SCAN optical spectrum in VASP, 4 runs (95 to 103 atoms): 682 to 920 s each on 16 vCPUs (AMD EPYC)."]}